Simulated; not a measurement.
{"formula": "BiSBr", "space_group": "Pnma", "property": "the gap and the moments in a hybrid functional", "method": {"name": "a hybrid functional, starting from the crystal as relaxed in r²SCAN+rVV10", "program": "dft", "settings": {"hybrid": "r2SCANh"}, "run_in": "r²SCANh", "as_run": ["The DFT code calculated the crystal as relaxed in r²SCAN+rVV10, with no atom moved, in r²SCANh, which has 10% exact exchange at every range, with the rest of exchange and correlation from r²SCAN."], "in_general": "Bands and any moments are made self-consistent in the hybrid from the ground state's magnetic order, with atoms held and without spin–orbit coupling. The less a crystal screens, the more exact exchange it needs. In our tests against 125 nonmagnetic solids' measured gaps, HSE06 was mostly nearer where PBE0 gave under 5 eV, which averaged 0.5 too wide. PBE0 was nearer above. Beyond 6.5 eV both fell short. The DFT code gives the levels and the moments, and our own scripts find the band edges among them.", "caveats": ["Spin–orbit coupling, which is left out, may narrow this gap. In our tests on 266 insulators with bismuth, pooled over methods from PBE and r²SCAN to hybrids and G₀W₀, it took 0.45 eV off the gap in the median, and up to 1.7."]}, "notes": ["The DFT code calculated the crystal as relaxed in r²SCAN+rVV10, with no atom moved, in r²SCANh, which has 10% exact exchange at every range, with the rest of exchange and correlation from r²SCAN."], "values": {"band_gap_by_r²SCANh_in_eV": 2.79}, "structure": {"cell": {"a": 8.23, "b": 4.06, "c": 9.821}, "sites": [["Bi", "4c", 0.1366, 0.25, 0.132], ["S", "4c", 0.3344, 0.25, 0.4483], ["Br", "4c", 0.0106, 0.25, 0.6742]], "relaxed_in": "r²SCAN+rVV10", "starting_structure": "a calculated one from the Materials Project"}, "notes_on_the_results": {"notes": ["Band gap (r²SCANh): 2.79 eV, indirect, from a point near k = (0, 0.19, 0) to a point near k = (0.25, 0, 0.33). The least direct gap is 2.90 eV, at a point near k = (0.25, 0, 0.33). Spin–orbit coupling, which is left out, may narrow this gap. In our tests on 266 insulators with bismuth, pooled over methods from PBE and r²SCAN to hybrids and G₀W₀, it took 0.45 eV off the gap in the median, and up to 1.7. r²SCAN+rVV10's own gap is 2.27 eV, and its least direct gap is 2.34 eV. Here k is in the reciprocal axes of the conventional cell."]}, "run_times": {"this_calculation": ["r²SCANh single point with band energies (12 atoms, 32 k-points, bands at 5 k-points): 63 s on 16 vCPUs (AMD EPYC)."]}}